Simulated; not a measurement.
{"formula": "Na3LiPa2Se6", "space_group": "C2/m", "property": "relaxed structure and formation energy", "method": {"name": "r²SCAN+rVV10", "program": "dft", "known_error": "On compounds of Pa to Cm in our tests, with or without rVV10, it missed over 50 measured formation enthalpies by 0.07 to 0.08 eV per atom and 147 volumes by 2.2% on average. Its competing phases and elements may have used any of our builds. Put on one zero, their energies agreed within 0.13 meV per atom in nine of ten, but about one magnetic run in fifty ended in another state."}, "notes": ["A learned potential took the relaxation's first steps, and DFT finished it. No distortion of lower symmetry was looked for, except any that an order of spins or orbitals brings, so the crystal may be unstable against one.", "The values with spin–orbit coupling rest on a further run, with no atom moved and the spins started along c. All the others leave it out. With Pa to Cm we haven't tested the coupling's effect on the formation energy against measurement, and it can differ much between functionals and between programs.", "The hull is built from a list of measured and predicted phases of these elements, in the same method. Most of those were relaxed by a learned potential and then loosely by DFT, which in a few left the potential's cell as it was.", "In our tests the cohesive energies of Th to Cm missed by up to 1 eV per atom.", "A label such as Na1 counts that element's sites, in the structure's order.", "The formation energy is relative to bcc Na, bcc Li, tetragonal Pa and trigonal Se.", "Our list of phases has no other structure of this formula, so none was compared.", "Few compounds of Pa have been made, so a missing competing phase is likelier than usual.", "A partly filled 5f shell has several states in r²SCAN, and a calculation can end in one that is up to 0.1 eV per atom above the lowest, with another gap and another ranking of the magnetic orders.", "The moments on protactinium are the spins alone, without the orbital moment, which opposes the spin and is usually as large or larger. The real moments on protactinium, and their order, may be quite different, or they may vanish.", "Protactinium has no stable isotope, so this crystal is radioactive.", "With spin–orbit coupling a gap in r²SCAN+rVV10 is usually too narrow, so it needn't be nearer the real one than the gap without.", "r²SCAN+rVV10 can choose the wrong magnetic order, or give one to a crystal that really has none."], "structure": {"cell": {"a": 7.202, "b": 12.466, "c": 7.231, "beta": 109.38}, "sites": [["Na", "2a", 0, 0, 0], ["Na", "4g", 0, 0.3364, 0], ["Li", "2d", 0, 0.5, 0.5], ["Pa", "4h", 0, 0.167, 0.5], ["Se", "4i", 0.2386, 0, 0.7341], ["Se", "8j", 0.2475, 0.3305, 0.7332]], "relaxed_in": "r²SCAN+rVV10", "before_relaxation": {"source": "a calculated one from the Alexandria database", "space_group": "C2/m", "cell": {"a": 7.192, "b": 12.448, "c": 7.37, "beta": 108.97}, "sites": [["Na", "2a", 0, 0, 0], ["Na", "4g", 0, 0.3361, 0], ["Li", "2d", 0, 0.5, 0.5], ["Pa", "4h", 0, 0.1668, 0.5], ["Se", "4i", 0.2368, 0, 0.7297], ["Se", "8j", 0.2463, 0.3301, 0.7288]]}}, "values": {"formation_energy_eV_per_atom": -1.567, "energy_above_hull_meV_per_atom": 3, "cohesive_energy_eV_per_atom": 4.48, "band_gap_eV": 0.85, "gap_is_direct": false, "least_direct_gap_eV": 0.87, "density_g_per_cm3": 5.49, "volume_Å3_per_atom": 25.52, "magnetic_order": "antiferromagnetic", "kind_of_order_is_decided_in_this_method": true, "net_moment_μB_per_formula_unit": 0.0, "formation_energy_with_spin_orbit_eV_per_atom": -1.566, "band_gap_with_spin_orbit_eV": 0.66, "dimensions_of_bonding": 3, "is_polar": false, "nearest_neighbours_Å": {"Pa–Se": 2.86, "Li–Se": 2.91, "Na–Se": 2.97}, "neighbours": {"Na1": "6 Se (2 at 2.97 and 4 at 3.03 Å) [NaSe₆ octahedron, angles 87 to 93°]", "Na2": "6 Se (2 at 3.00, 2 at 3.01 and 2 at 3.03 Å) [NaSe₆ octahedron, angles 86 to 94°]", "Li": "6 Se (4 at 2.91 and 2 at 2.92 Å) [LiSe₆ octahedron, angles 87 to 93°]", "Pa": "6 Se (4 at 2.86 and 2 at 2.87 Å) [PaSe₆ octahedron]", "Se1": "2 Pa at 2.87 Å, 1 Li at 2.92 Å and 3 Na (1 at 2.97 and 2 at 3.00 Å)", "Se2": "2 Pa at 2.86 Å, 1 Li at 2.91 Å and 3 Na (1 at 3.01 and 2 at 3.03 Å)"}, "lowest_mixture_of_other_formulas": [{"formula": "Na2PaSe3", "space_group": "C2/m", "share_of_atoms": 0.75, "formation_energy_eV_per_atom": -1.581, "structure_is_from": "OQMD"}, {"formula": "Li2PaSe3", "space_group": "Fddd", "share_of_atoms": 0.25, "formation_energy_eV_per_atom": -1.537, "structure_is_by_analogy": true}], "energy_above_that_mixture_meV_per_atom": 3}, "notes_on_the_results": {"notes": ["Through its 6 Se, each Na shares edges with 6 Na, 2 Li and 4 Pa, and corners with 2 Li and 4 Pa. Through its 6 Se, Li shares edges with 6 Na and 6 Pa, and corners with 6 Na. Through its 6 Se, Pa shares edges with 6 Na, 3 Li and 3 Pa, and corners with 6 Na.", "The band gap is indirect, from the zone-boundary point k = (0, 1, 0) to a point near k = (0.63, 0.02, −0.56). The least direct gap lies at a point near k = (0.34, 0.97, −0.38). r²SCAN puts the filled 5f levels of protactinium too high and the empty ones too low, so the real gap may be much wider than r²SCAN's. Here k is in the reciprocal axes of the conventional cell."]}, "run_times": {"relaxation_and_ground_state": ["The learned potential PET-MAD, first guess at the structure, which DFT may not use (12 atoms): 16 s on 4 vCPUs (Intel Xeon).", "r²SCAN+rVV10 single point, 6 runs (12 atoms): from 6 s (36 k-points, light settings) to 19 s (48 k-points, spin-polarised, light settings) on 4 vCPUs, summing to 78 s.", "r²SCAN+rVV10 single point, 13 runs (spin-polarised): from 7 s to 39 s (both of those: 24 atoms, 20 k-points, light settings) on 16 vCPUs, summing to 4.3 min.", "r²SCAN+rVV10 relaxation, 2 runs (12 atoms, 4×4×4 k-mesh, spin-polarised): 35 s (6 steps) and 39 s (5 steps) on 16 vCPUs (Intel Xeon).", "r²SCAN+rVV10 single point with band energies, 4 runs (12 atoms, spin-polarised): from 21 s (36 k-points, bands at 10 k-points) to 41 s (135 k-points, bands at 17 k-points) on 16 vCPUs, summing to 2.2 min.", "r²SCAN+rVV10+SOC single point with band energies, 2 runs (12 atoms, 36 k-points): 46 s (bands at 10 k-points) and 65 s (with a search for the band edges over many further k-points) on 16 vCPUs (Intel Xeon).", "Together these used 2.7 vCPU-hours."]}}